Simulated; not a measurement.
{"formula": "Ca2LaAl9", "space_group": "R-3m", "property": "relaxed structure and formation energy", "method": {"name": "r²SCAN", "program": "dft", "known_error": "On alloys and other crystals with few anions or none in our tests, it missed measured formation enthalpies by 0.05 eV per atom and volumes by 1.5% on average. Its competing phases and elements may have used any of our builds. Put on one zero, their energies agreed within 0.13 meV per atom in nine of ten, but about one magnetic run in fifty ended in another state."}, "notes": ["A learned potential took the relaxation's first steps, and DFT finished it. No distortion of lower symmetry was looked for, except any that an order of spins or orbitals brings, so the crystal may be unstable against one.", "The hull is built from a list of measured and predicted phases of these elements, in the same method. Most of those were relaxed by a learned potential and then loosely by DFT, which in a few left the potential's cell as it was.", "The states at the Fermi level are averaged over about 0.1 eV.", "A label such as Al1 counts that element's sites, in the structure's order.", "The formation energy is relative to fcc Ca, double hcp La and fcc Al.", "Our list of phases has no other structure of this formula, so none was compared."], "structure": {"cell": {"a": 5.648, "c": 26.685}, "sites": [["Ca", "6c", 0, 0, 0.142], ["La", "3a", 0, 0, 0], ["Al", "3b", 0, 0, 0.5], ["Al", "6c", 0, 0, 0.3354], ["Al", "18h", 0.1643, 0.8357, 0.2513]], "relaxed_in": "r²SCAN", "before_relaxation": {"source": "a calculated one from the Alexandria database", "space_group": "R-3m", "cell": {"a": 5.673, "c": 26.759}, "sites": [["Ca", "6c", 0, 0, 0.1418], ["La", "3a", 0, 0, 0], ["Al", "3b", 0, 0, 0.5], ["Al", "6c", 0, 0, 0.3353], ["Al", "18h", 0.1639, 0.8361, 0.2512]]}}, "values": {"formation_energy_eV_per_atom": -0.343, "energy_above_hull_meV_per_atom": 0, "cohesive_energy_eV_per_atom": 3.71, "band_gap_eV": 0.0, "states_at_fermi_level_per_eV_per_atom": 0.48, "unenhanced_sommerfeld_coefficient_mJ_per_K2_per_mol_of_atoms": 1.13, "density_g_per_cm3": 3.12, "volume_Å3_per_atom": 20.48, "magnetic_order": "none", "dimensions_of_bonding": 3, "is_polar": false, "nearest_neighbours_Å": {"Al–Al": 2.7, "Ca–Al": 3.25, "La–Al": 3.26}, "neighbours": {"Ca": "12 Al (6 at 3.25 and 6 at 3.33 Å), 3 Ca at 3.52 Å and 1 La at 3.79 Å", "La": "18 Al (6 at 3.26 and 12 at 3.57 Å) and 2 Ca at 3.79 Å", "Al1": "6 Al at 2.80 Å and 6 Ca at 3.33 Å [icosahedron]", "Al2": "9 Al (3 at 2.70, 3 at 2.76 and 3 at 3.26 Å) and 3 La at 3.26 Å", "Al3": "7 Al at 2.70 to 2.86 Å, 3 Ca (2 at 3.25 and 1 at 3.33 Å) and 2 La at 3.57 Å [icosahedron]"}, "lowest_mixture_of_other_formulas": [{"formula": "CaAl2", "space_group": "Fd-3m", "share_of_atoms": 0.5, "formation_energy_eV_per_atom": -0.363, "structure_is_from": "the Materials Project"}, {"formula": "La3Al11", "space_group": "Immm", "share_of_atoms": 0.389, "formation_energy_eV_per_atom": -0.414, "structure_is_from": "the Materials Project"}, {"formula": "Al", "share_of_atoms": 0.111}], "energy_above_that_mixture_meV_per_atom": -1}, "notes_on_the_results": {"notes": ["The relaxed crystal is itself among the listed phases, one from Alexandria.", "No moments survive from a start with parallel spins. The first, coarse run had moments, which died in the relaxation."]}, "run_times": {"relaxation_and_ground_state": ["The learned potential PET-MAD, first guess at the structure, which DFT may not use (12 atoms): 13 s on 4 vCPUs (AMD EPYC).", "r²SCAN single point, 4 runs (12 atoms): from 9 s (196 k-points, light settings) to 15 s (196 k-points, spin-polarised, light settings) on 4 vCPUs (AMD EPYC), summing to 46 s.", "r²SCAN relaxation, 2 runs (12 atoms, 196 k-points, spin-polarised, 5 steps): 12 to 14 s each on 16 vCPUs (AMD EPYC).", "r²SCAN single point with band energies (12 atoms, 196 k-points, bands at 98 k-points): 8 s on 16 vCPUs (AMD EPYC).", "Together these used 13 vCPU-minutes."]}}